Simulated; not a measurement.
{"formula": "CdBeTe2", "space_group": "I-42d", "property": "Pockels effect", "method": {"name": "r²SCAN perturbation theory for χ⁽²⁾, the Raman tensors and the Born charges, and r²SCAN+rVV10 finite displacements for the vibrations at Γ, in a clamped cell at 0 K and at low optical frequency", "program": "The DFT code, with our own scripts for combining those by Veithen, Gonze and Ghosez's formula", "known_error": "In our tests on ten bulk crystals with gaps over 1.5 eV in r²SCAN, a main entry was typically 16% from the measured one and 0.6 to 1.3 times it, but three or four times off against films of AlN and GaN, and other entries were rougher."}, "notes": ["r is in Voigt's notation, with x, y and z along a, b and c. Symmetry gives the entries that aren't listed, and all change sign in the inverted crystal.", "Each largest value is over all polarisations of the light and directions of the field. The field's sense, which isn't given, is the one that makes r positive, and its parts' signs follow that.", "A field E changes the refractive index n by −n³rE/2.", "The values leave out spin–orbit coupling.", "The remaining notes are on the crystal's structure and ground state.", "The gap in r²SCAN+rVV10 is typically 20 to 30% too narrow, by our tests.", "With spin–orbit coupling a gap in r²SCAN+rVV10 is usually too narrow, so it needn't be nearer the real one than the gap without."], "structure": {"cell": {"a": 6.141, "c": 11.774}, "sites": [["Cd", "4a", 0, 0, 0], ["Be", "4b", 0, 0, 0.5], ["Te", "8d", 0.3002, 0.25, 0.125]], "relaxed_in": "r²SCAN+rVV10", "starting_structure": "a calculated one from the Alexandria database"}, "values": {"largest_r_pm_per_V": 3.19, "largest_n3r_pm_per_V": 65.0, "largest_n3r_over_the_permittivity_along_the_field_pm_per_V": 6.7, "of_the_largest_r": {"light_polarised": "at θ = 64° from z and φ = 45° from x", "field": "at θ = 38° from z and φ = 45° from x", "electrons_part_pm_per_V": 2.63, "ions_part_pm_per_V": 0.57, "clamped_permittivity_along_the_field": 9.78, "vibrations_that_give_most": [{"frequency_cm-1": 74, "part_pm_per_V": 1.06, "kinetic_energy": "53% on Te and 43% on Cd"}, {"frequency_cm-1": 152, "part_pm_per_V": -0.31, "kinetic_energy": "72% on Te and 27% on Cd"}, {"frequency_cm-1": 417, "part_pm_per_V": -0.22, "kinetic_energy": "93% on Be"}]}, "of_the_largest_n3r_over_the_permittivity": {"light_polarised": "at θ = 75° from z and φ = 45° from x", "field": "at θ = 21° from z and φ = 45° from x", "refractive_index": 2.739, "r_pm_per_V": 3.16, "electrons_part_pm_per_V": 2.41, "ions_part_pm_per_V": 0.74, "clamped_permittivity_along_the_field": 9.68, "vibrations_that_give_most": [{"frequency_cm-1": 74, "part_pm_per_V": 1.45, "kinetic_energy": "53% on Te and 43% on Cd"}, {"frequency_cm-1": 152, "part_pm_per_V": -0.42, "kinetic_energy": "72% on Te and 27% on Cd"}]}, "r_pm_per_V": {"r63": -3.11, "r41": -2.51}, "electrons_parts_pm_per_V": {"r63": -2.27, "r41": -2.44}, "ions_parts_pm_per_V": {"r63": -0.83, "r41": -0.07}, "refractive_indices_for_light_polarised": {"across c": 2.745, "along c": 2.652}}, "ground_state": {"method": "r²SCAN+rVV10", "program": "dft", "energy_above_hull_meV_per_atom": 18, "magnetic_order": "none"}, "notes_on_the_results": {"notes": ["The electrons' response keeps r²SCAN's own gap, which is about 2.4 eV on its k-mesh, though a mesh can miss the band edges. The cell is clamped, as above its acoustic resonances, so the part that a piezoelectric strain adds is left out.", "The product n³r is largest for about the same light and field as r."]}, "run_times": {"this_property": ["r²SCAN DFPT Raman tensors and χ⁽²⁾ with their ground state (8 atoms, 4×4×4 k-mesh, 7×7×7 k-mesh for the density and further k-points of its own for the field's response): 88 s on 16 vCPUs (AMD EPYC).", "r²SCAN+rVV10 finite-difference Γ-point phonons with their ground state (8 atoms, 75 k-points): 30 s on 16 vCPUs (AMD EPYC).", "r²SCAN DFPT permittivity and Born charges with their ground state (8 atoms, 75 k-points, further k-points of its own for the field's response): 21 s on 16 vCPUs (AMD EPYC).", "Together these used 37 vCPU-minutes."]}}